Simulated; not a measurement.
{"formula": "BaCrS3", "space_group": "Pnma", "property": "altermagnetism and spin splitting", "method": {"name": "r²SCAN", "program": "The DFT code and BoltzTraP2 26.3.1", "known_error": "Its classing of a given order agreed with a second analysis for all 137 antiferromagnets in our tests, and r²SCAN overstated the largest splitting by 40% in the one metal that we set against photoemission (Yang et al., arXiv:2405.12575)."}, "notes": ["The remaining notes are on the crystal's structure and ground state.", "Without a U, r²SCAN can turn an insulating sulfide or selenide with moments into a metal, as r²SCAN did GaV₄S₈ in our tests, though most such metals had no gap in HSE06 either.", "r²SCAN can give a metal moments that are too large, or that the real one lacks, and can choose the wrong order."], "structure": {"cell": {"a": 5.743, "b": 6.818, "c": 11.295}, "sites": [["Ba", "4c", 0.2485, 0.25, 0.0865], ["Cr", "4c", 0.0466, 0.25, 0.7326], ["S", "4c", 0.2968, 0.25, 0.582], ["S", "8d", 0.2152, 0.5105, 0.3326]], "relaxed_in": "r²SCAN", "starting_structure": "a calculated one from the Open Quantum Materials Database"}, "values": {"is_altermagnet": true, "largest_spin_moment_within_a_sphere_μB": 2.2, "wave_type": "d", "mean_splitting_in_the_top_1_eV_of_filled_states_eV": 0.024, "mean_splitting_in_the_bottom_1_eV_of_empty_states_eV": 0.013, "largest_splitting_in_those_filled_states_eV": 0.169, "largest_spin_polarisation_of_a_current_percent": 9, "is_clearly_below_other_sorts_of_order": null, "best_other_order_less_best_altermagnet_meV_per_magnetic_atom": 18}, "ground_state": {"method": "r²SCAN", "program": "dft", "energy_above_hull_meV_per_atom": 86, "magnetic_order": "antiferromagnetic"}, "notes_on_the_results": {"notes": ["In the calculated order, spins are opposed in all of the Cr–Cr pairs at 2.90 Å. The real crystal's pattern can be another.", "It is an altermagnet, of d-wave type. No translation or inversion takes one spin's atoms to the other's, but a twofold screw rotation does. So the two spins' bands are split, with a sign that changes across two surfaces through Γ. Of the orders that were searched, the best that isn't an altermagnet lies 18 meV per Cr higher. That compares the best order of each sort on the structure and k-points of the search's rougher runs, and so leaves out what each gains by relaxing. An order that alternates from cell to cell is no altermagnet. For each of the 7 distinct ways to double the cell, the one that is most like this order was also run, with no atom moved from this order's own relaxed structure. The lowest of those, which alternates across the (101) planes, lies 22 meV per Cr higher. The energy that is given for the best other order counts the lowest of the doubled cells too.", "The splittings leave out spin–orbit coupling, and are between each band and the same band of the other spin at its k-point. A mean splitting is over a mesh of 251 k-points that is skewed to keep off the planes where symmetry allows no splitting. The largest splitting found in the top 1 eV of the filled states is 0.17 eV, between −0.57 and −0.40 eV from the Fermi level, at a point near k = (0.13, 0, 0.25). Bands are paired in order of energy, which understates a splitting where they cross. By BoltzTraP2, at 300 K and with one relaxation time for both spins, a current is polarised by up to 9%, one way roughly along [3 0 2] and the other way roughly along [3 0 −2]. Here k is in the reciprocal axes of the conventional cell."]}, "run_times": {"this_property": ["r²SCAN single point with band energies (20 atoms, 180 k-points, bands at 125 k-points, spin-polarised): 58 s on 16 vCPUs (AMD EPYC).", "BoltzTraP2, band interpolation and Boltzmann transport for one spin (20 atoms, 9 bands, 136 irreducible k-points): 3 s on 16 vCPUs (AMD EPYC).", "r²SCAN single point, 8 runs (spin-polarised): from 28 s (20 atoms, 128 k-points) to 56 s (40 atoms, 64 k-points) on 16 vCPUs (AMD EPYC), summing to 5.3 min.", "Together these used 1.7 vCPU-hours."]}}